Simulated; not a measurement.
{"material": "amorphous Si₂₆Te₇₄", "family": "selector and phase-change alloys", "design": {"base": "Te", "second": "Si", "second_percent": 26, "third": null, "third_percent": 0, "fourth": null, "fourth_percent": 0}, "nominal_atomic_percent": {"Si": 26.0, "Te": 74.0}, "method": "One cell of this glass, which learned potentials quenched from the melt and DFT then relaxed. One cell's values scatter about the glass's. The melts were cooled under a load, which was chosen to bring six trial glasses near their measured densities. So fast a quench leaves more disorder than a real glass has, and the composition may really crystallise or unmix. The cells were relaxed in r²SCAN+rVV10 at one k-point, without spin, first by VASP and then more tightly by our DFT code, which moved this cell's atoms by up to 0.13 Å. The density, the neighbours, the spectrum and HSE06's levels are our DFT code's, of the cells as it left them. The moduli, the formation energy and any dielectric constant are VASP's, of the cells as VASP had left them. A cell counts as relaxed if no force is over 0.15 eV/Å. A learned potential proposes how the ions follow a strain or a field, and directions in which it slides are pinned. That can leave one cell's modulus a fifth too high. The moduli are Voigt's averages, an upper bound. Neighbours are counted within 0.4 Å of the sum of their covalent radii but not across four-membered rings, and their means are over the atoms. The mean bond length averages each kind of bond's median. The formation energy is from the elements' crystals and molecules, whose runs had their own cutoff and k-meshes, with no correction. The electrons' responses are plain r²SCAN's. The spectrum is our DFT code's, of independent electrons on a 2×2×2 mesh, with the empty bands raised by HSE06's shift. Tauc's line is fitted where α is 100,000 to 400,000 per cm. The index is at 1550 nm, from that spectrum alone. The index leaves out the defects' absorption, below the Tauc gap or under 0.25 eV in r²SCAN. From that cut up to the foot of the range of Tauc's fit, or to 0.2 eV above the cut if that is higher, ε₂ is capped by a curve of Tauc's form, (1 − cut/E)², which is scaled to meet the spectrum there, so that ε₂ falls to zero with no step. That shape is a choice. The cut, and the share of ε₂ that the cap keeps, are the whole glass's. A nearly gapless cell's index can be a fifth from the others'. In plain r²SCAN this cell's gap is 0.35 eV at Γ, but 0.23 eV on the spectrum's mesh, so a gap at Γ overstates its band gap.", "check_against_measurements": {"summary": "Against measurements on chalcogenide films and glasses, this method's mean error, and its root-mean-square error in a change, were: density 3% low and 4% (32 cases, and 1 with no value); Young's modulus 14% low and 20% (32 cases); index 7% high and 11% (18 cases); dielectric constant κ 4% high and 24% (8 cases, and 2 with no value); Tauc gap 22% low and 29% (27 cases). Over amorphous materials of all sorts, they were 1% high and 2% for 50 bond lengths, and 1% high and 13% for 53 coordination numbers. Between like materials the Tauc gap did no better than predicting no change. There were too few cases to judge dielectric constant κ. No formation energy or thermal conductivity was compared. The check didn't have the cap on the spectrum, or our DFT code's relaxation, spectra and levels, so the errors with those are untested.", "properties": {"density": {"bar": "met", "least_change_taken_as_resolved": "10%"}, "Young's modulus": {"bar": "missed, with an error in a change of 20%, against a bar of 13% and 44% for predicting no change", "least_change_taken_as_resolved": "22%"}, "refractive index": {"bar": "missed, with an error in a change of 11%, against a bar of 3.5% and 22% for predicting no change", "least_change_taken_as_resolved": "13%"}, "mean bond length": {"bar": "missed, with an error in a change of 2.7% among films, against a bar of 2% and 22% for predicting no change", "least_change_taken_as_resolved": "4%"}, "mean coordination number": {"bar": "missed, with an error in a change of 13% (15% among films), against a bar of 10% and 69% for predicting no change", "least_change_taken_as_resolved": "17%"}}, "failed": {"Tauc gap, between like materials": "an error in a change of 29%, against a bar of 9% and 24% for predicting no change"}}, "atoms_in_the_cell": {"Si": 26, "Te": 74}, "density_g_per_cm3": 4.717, "youngs_modulus_gpa": null, "mean_coordination": 2.56, "mean_bond_length_angstrom": 2.589, "formation_energy_ev_per_atom": 0.034, "refractive_index": 3.241, "tauc_gap_ev": 1.028, "bulk_modulus_gpa": null, "shear_modulus_gpa": null, "hse06_gap_between_levels_at_gamma_ev": 0.512, "failures": ["It gave no response to a field. As VASP had left it, its gap in r²SCAN is under 0.25 eV, which is too narrow for a finite field."], "structure_from_the_learned_potential": {"cubic_cell_side_angstrom": 15.286, "positions_angstrom": {"Si": [[5.904, 2.968, 14.055], [3.335, 11.776, 10.197], [14.565, 1.93, 12.077], [8.51, 11.835, 14.934], [3.804, 13.969, 3.591], [10.198, 5.15, 11.495], [10.531, 12.557, 2.943], [11.81, 10.306, 0.166], [8.328, 6.858, 3.532], [0.846, 4.001, 3.26], [13.657, 5.165, 4.786], [14.74, 9.281, 0.016], [13.998, 5.763, 11.84], [15.14, 12.58, 10.721], [11.374, 2.635, 9.926], [4.641, 8.043, 9.566], [3.332, 3.341, 0.637], [0.863, 1.707, 2.744], [5.598, 8.301, 3.149], [2.972, 9.915, 3.873], [10.026, 4.362, 4.299], [6.705, 1.141, 8.952], [13.755, 2.634, 9.921], [10.643, 11.61, 6.797], [8.079, 9.661, 8.926], [10.126, 0.96, 2.119]], "Te": [[3.409, 9.951, 8.418], [8.387, 5.622, 5.73], [10.512, 9.484, 8.202], [10.416, 0.591, 8.787], [3.665, 12.006, 5.187], [11.798, 6.964, 12.265], [13.022, 14.012, 10.579], [9.468, 9.509, 14.992], [7.819, 9.27, 3.897], [5.269, 1.72, 5.609], [10.818, 2.863, 12.381], [0.61, 11.132, 1.239], [8.126, 9.909, 11.442], [4.791, 8.441, 11.985], [6.928, 7.427, 8.585], [10.374, 11.538, 11.316], [1.667, 13.359, 9.141], [8.57, 2.66, 3.2], [1.435, 1.695, 0.31], [0.602, 7.472, 11.97], [8.313, 0.42, 10.727], [14.297, 5.057, 9.431], [2.132, 0.43, 4.564], [5.559, 14.185, 15.28], [14.105, 5.15, 2.282], [0.829, 12.869, 13.017], [14.62, 3.983, 13.573], [11.196, 10.658, 4.483], [9.841, 13.407, 13.383], [14.314, 10.787, 7.245], [4.162, 9.742, 1.663], [1.592, 0.913, 11.938], [12.897, 8.522, 1.574], [3.931, 4.58, 13.797], [5.075, 14.62, 8.273], [13.175, 0.065, 13.095], [12.192, 12.639, 1.078], [7.942, 5.98, 12.372], [8.109, 4.138, 14.441], [6.447, 6.236, 1.963], [5.487, 13.048, 10.582], [6.157, 11.691, 14.028], [8.154, 12.547, 2.045], [10.539, 14.758, 4.156], [8.601, 13.064, 7.019], [2.739, 10.737, 12.44], [0.47, 9.641, 3.7], [8.868, 0.57, 0.023], [0.31, 8.107, 6.596], [2.103, 2.338, 8.206], [13.991, 0.524, 3.164], [10.279, 4.72, 9.008], [6.761, 11.067, 7.325], [4.003, 7.966, 5.111], [1.025, 7.373, 14.67], [12.543, 13.157, 7.39], [5.709, 3.126, 10.139], [0.588, 4.434, 5.709], [3.175, 13.533, 1.185], [11.993, 3.375, 5.501], [5.643, 1.082, 12.409], [3.134, 6.107, 8.778], [7.83, 1.83, 6.812], [14.834, 1.202, 8.145], [13.312, 10.202, 13.423], [10.565, 6.145, 2.574], [2.191, 3.346, 10.765], [5.076, 4.545, 7.637], [13.038, 7.375, 5.825], [5.469, 2.04, 1.087], [12.371, 1.682, 1.207], [6.132, 14.902, 3.954], [3.037, 4.966, 2.548], [14.356, 10.263, 9.95]]}}, "structure_relaxed_by_dft": {"cubic_cell_side_angstrom": 15.3, "positions_angstrom": {"Si": [[5.916, 3.014, 14.054], [3.314, 11.793, 10.209], [14.718, 1.815, 12.1], [8.466, 11.751, 15.096], [3.729, 13.995, 3.667], [10.318, 5.065, 11.385], [10.468, 12.502, 3.064], [11.801, 10.247, 0.188], [8.292, 6.783, 3.28], [0.841, 4.003, 3.238], [13.602, 5.19, 4.762], [14.753, 9.307, 0.088], [14.124, 5.682, 11.904], [15.12, 12.648, 10.688], [11.509, 2.542, 9.88], [4.728, 8.096, 9.561], [3.34, 3.379, 0.628], [0.859, 1.711, 2.746], [5.599, 8.362, 3.065], [2.951, 9.941, 3.92], [9.991, 4.266, 4.136], [6.519, 1.132, 8.997], [13.874, 2.393, 9.937], [10.686, 11.738, 6.904], [8.023, 9.736, 8.959], [10.204, 0.86, 2.093]], "Te": [[3.405, 9.949, 8.463], [8.286, 5.541, 5.478], [10.52, 9.701, 8.449], [10.309, 0.575, 8.871], [3.628, 12.03, 5.262], [11.891, 6.848, 12.261], [13.022, 14.146, 10.614], [9.465, 9.442, 15.018], [7.872, 9.174, 3.862], [5.185, 1.795, 5.577], [10.957, 2.825, 12.348], [0.569, 11.169, 1.322], [7.909, 10.128, 11.503], [4.89, 8.505, 11.986], [7.016, 7.439, 8.589], [10.097, 11.827, 11.26], [1.63, 13.301, 9.057], [8.548, 2.493, 3.125], [1.498, 1.681, 0.328], [0.596, 7.509, 12.054], [8.198, 0.693, 10.808], [14.641, 4.8, 9.571], [1.986, 0.347, 4.624], [5.557, 14.262, 0.104], [14.154, 5.232, 2.28], [0.862, 13.042, 12.972], [14.845, 3.91, 13.565], [11.273, 10.689, 4.632], [10.057, 13.293, 13.695], [14.319, 10.706, 7.304], [4.109, 9.853, 1.682], [1.749, 0.789, 11.854], [12.877, 8.51, 1.603], [3.929, 4.615, 13.785], [5.05, 14.573, 8.199], [13.342, 0.024, 13.202], [12.102, 12.596, 1.151], [7.988, 5.858, 12.081], [8.093, 4.273, 14.349], [6.381, 6.408, 1.662], [5.449, 13.105, 10.537], [6.192, 11.82, 14.063], [8.09, 12.511, 2.165], [10.633, 14.739, 4.165], [8.594, 13.135, 7.053], [2.738, 10.842, 12.489], [0.447, 9.647, 3.749], [8.929, 0.407, 15.276], [0.26, 8.098, 6.624], [2.187, 2.422, 8.022], [14.035, 0.458, 3.095], [10.647, 4.712, 8.897], [6.782, 11.103, 7.255], [4.082, 7.976, 5.074], [1.061, 7.43, 14.74], [12.608, 13.254, 7.469], [5.367, 3.063, 10.322], [0.526, 4.45, 5.674], [3.166, 13.596, 1.25], [11.962, 3.337, 5.37], [5.54, 1.02, 12.537], [3.155, 6.285, 8.69], [7.622, 2.013, 6.912], [15.0, 1.101, 8.095], [13.353, 10.242, 13.491], [10.506, 5.964, 2.339], [2.342, 3.345, 10.652], [5.017, 4.522, 7.728], [12.985, 7.326, 5.932], [5.494, 2.133, 1.087], [12.386, 1.787, 1.276], [6.053, 14.96, 3.976], [3.062, 4.943, 2.591], [14.265, 10.323, 10.036]]}}, "structure_as_vasp_had_left_it": {"cubic_cell_side_angstrom": 15.298, "positions_angstrom": {"Si": [[5.935, 3.008, 14.056], [3.311, 11.802, 10.227], [14.71, 1.817, 12.112], [8.496, 11.774, 15.052], [3.745, 13.969, 3.612], [10.312, 5.077, 11.388], [10.485, 12.525, 3.031], [11.826, 10.274, 0.179], [8.303, 6.814, 3.31], [0.842, 3.974, 3.22], [13.626, 5.193, 4.757], [14.786, 9.342, 0.088], [14.116, 5.681, 11.926], [15.108, 12.655, 10.7], [11.503, 2.548, 9.885], [4.712, 8.104, 9.588], [3.354, 3.338, 0.627], [0.855, 1.681, 2.73], [5.567, 8.323, 3.065], [2.934, 9.915, 3.917], [10.013, 4.308, 4.17], [6.5, 1.132, 8.992], [13.864, 2.396, 9.951], [10.668, 11.695, 6.872], [8.037, 9.705, 8.947], [10.178, 0.898, 2.117]], "Te": [[3.393, 9.955, 8.48], [8.339, 5.612, 5.531], [10.508, 9.608, 8.353], [10.303, 0.585, 8.861], [3.68, 12.008, 5.216], [11.887, 6.854, 12.28], [13.007, 14.154, 10.623], [9.495, 9.46, 15.004], [7.823, 9.213, 3.838], [5.136, 1.756, 5.58], [10.94, 2.831, 12.352], [0.54, 11.212, 1.376], [7.974, 10.104, 11.49], [4.875, 8.524, 12.013], [6.99, 7.419, 8.609], [10.154, 11.802, 11.233], [1.62, 13.301, 9.063], [8.546, 2.542, 3.182], [1.514, 1.636, 0.315], [0.595, 7.508, 12.049], [8.191, 0.694, 10.798], [14.628, 4.807, 9.587], [1.981, 0.293, 4.59], [5.614, 14.269, 0.079], [14.165, 5.232, 2.27], [0.854, 13.062, 12.982], [14.848, 3.908, 13.586], [11.262, 10.683, 4.583], [10.03, 13.344, 13.628], [14.296, 10.722, 7.312], [4.056, 9.773, 1.659], [1.74, 0.777, 11.859], [12.901, 8.517, 1.579], [3.942, 4.607, 13.797], [5.036, 14.562, 8.198], [13.315, 0.034, 13.211], [12.127, 12.63, 1.121], [7.982, 5.877, 12.089], [8.112, 4.27, 14.348], [6.398, 6.36, 1.704], [5.452, 13.106, 10.554], [6.207, 11.794, 14.045], [8.104, 12.527, 2.127], [10.606, 14.749, 4.173], [8.585, 13.103, 7.046], [2.729, 10.845, 12.504], [0.424, 9.65, 3.797], [8.92, 0.455, 15.293], [0.275, 8.101, 6.637], [2.166, 2.462, 8.036], [14.022, 0.439, 3.083], [10.654, 4.724, 8.898], [6.764, 11.076, 7.271], [4.056, 7.948, 5.084], [1.117, 7.483, 14.731], [12.574, 13.231, 7.458], [5.349, 3.053, 10.331], [0.555, 4.446, 5.656], [3.211, 13.524, 1.192], [11.985, 3.344, 5.377], [5.532, 1.013, 12.539], [3.13, 6.294, 8.728], [7.579, 2.032, 6.903], [14.986, 1.107, 8.106], [13.383, 10.262, 13.481], [10.519, 6.003, 2.36], [2.329, 3.352, 10.685], [4.969, 4.519, 7.725], [13.001, 7.329, 5.928], [5.523, 2.105, 1.087], [12.368, 1.792, 1.277], [6.061, 14.949, 3.959], [3.074, 4.9, 2.591], [14.219, 10.336, 10.047]]}}, "notes_on_the_results": {"why_null": "Values of youngs_modulus_gpa, bulk_modulus_gpa and shear_modulus_gpa that aren't known to be sound are left out."}, "run_times": ["melt and quench on a learned NEP in LAMMPS, and an anneal on PET-MAD-S 1.6, 6 runs (100 atoms): 993 to 1,382 s each on 4 vCPUs (AMD EPYC).", "r²SCAN+rVV10 relaxation in our DFT code, 6 runs (100 atoms): 106 to 438 s each on 8 vCPUs (Intel Xeon).", "r²SCAN optical spectrum and HSE06 levels in our DFT code, 6 runs (100 atoms): 130 to 517 s each on 16 vCPUs (AMD EPYC, Intel Xeon)."]}